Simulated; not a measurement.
{"formula": "KPdZrF7", "space_group": "Pnna", "property": "lattice thermal conductivity", "of": {"temperature_K": 600}, "method": {"name": "the phonons' Boltzmann equation with three-phonon, four-phonon and isotope scattering but none by spins, and wave-like tunnelling between branches, on forces from r²SCAN", "program": "The DFT code, phono3py 4.13 and FourPhonon 1.3, with our own scripts for the force constants", "known_error": "In our tests near 300 K, some in PBEsol, crystals that were too anharmonic for this method or had imaginary modes came out at 0.3 to 4 times the measured value."}, "notes": ["The crystal is taken as perfectly ordered, and any mixing of its elements on one kind of site, as in a solid solution, would usually lower the conductivity, and greatly if their masses differ widely.", "An element's sites are numbered in the order in which the structure lists them.", "Wavevectors q are in the reciprocal axes of the conventional cell.", "The remaining notes are on the crystal's structure and ground state.", "r²SCAN can choose the wrong magnetic order, or give one to a crystal that really has none."], "caution": "Some of these results are doubtful; see the notes after them.", "values": {"conductivity_W_per_m_K": null}, "structure": {"cell": {"a": 11.458, "b": 7.946, "c": 6.34}, "sites": [["K", "4c", 0.25, 0, 0.228], ["Pd", "4d", 0.5983, 0.25, 0.25], ["Zr", "4d", 0.9069, 0.25, 0.25], ["F", "4d", 0.0814, 0.25, 0.25], ["F", "8e", 0.0467, 0.6729, 0.0534], ["F", "8e", 0.1064, 0.511, 0.6374], ["F", "8e", 0.2459, 0.7024, 0.9344]], "relaxed_in": "r²SCAN", "starting_structure": "a calculated one from the Materials Project"}, "ground_state": {"method": "r²SCAN", "program": "dft", "energy_above_hull_meV_per_atom": 20, "magnetic_order": "antiferromagnetic"}, "notes_on_the_results": {"notes": ["The conductivity isn't settled, since at 600 K the calculated widths of its phonons are on average 18.2% of their frequencies, counting none as over 100%, and we trust this perturbation theory only up to 8%. Without four-phonon scattering, whose calculated rates are unsure once they are so high, the mean width would be 9.5%. The fitted force constants give no imaginary phonon.", "The solution itself came to 0.76 W/(m K), as a mean over directions. That and the figures below may be far off, and count as no values. In our tests, crystals that were too anharmonic mostly came out at 0.4 to 0.9 times their measured conductivities, but CuI at 4 times. The force constants were fitted to the forces in 18 randomly displaced supercells, with Born charges found by perturbation theory with PBEsol+U, on the crystal as relaxed in that, with a U of 3.5 eV on Pd.", "By direction, the solution came to 0.84 W/(m K) along a, 0.77 along b and 0.68 along c.", "The forces are those of the antiferromagnetic state that was calculated, at 0 K. Its spins then have less symmetry than the crystal, so the fit averages the force constants over their domains, and misses the harmonic forces by 0.1%. Heat that the spins carry is left out, and so is their scattering of phonons. That scattering would lower the lattice's part, above all where the spins are disordered. In our test at 300 K, MnF₂, MnO and MnTe, and NiO and Fe₂O₃ with a U, came out at 0.7 to 1.4 times their measured conductivities, but Cr₂O₃ at 3.4 times.", "The heat capacity is 2.76 MJ/(m³ K). In displacements as large as classical thermal motion's, the cubic forces are 29% of the harmonic ones. The strongest bonds set that figure, which says little of a loosely held atom. Over all the modes, most of which carry little heat, the phonons' widths are on average 18.2% of their frequencies, and would be 9.5% without four-phonon scattering. Four-phonon collisions make 41% of the scattering of those that carry the heat.", "Half of the heat is carried by phonons below 54 cm⁻¹, and nine tenths below 379, in a spectrum that reaches 586. Half is carried by free paths of over 0.74 nm, in modes that hold 1.9% of the heat capacity. Half is carried by phonons that are faster than 1.7 km/s, and half by those that live longer than 0.43 ps. These medians follow whichever modes still carry the heat, so more scattering can raise them.", "By frequency, in steps of 50 cm⁻¹ from zero, the shares of the heat are 46, 21, 4, 4, 4, 5, 4, 3, 2 and 2%, with 5% above 500. By branch, counted from the lowest at each wavevector, the first 6 carry 17, 20, 7, 5, 2 and 3%, and the other 114 together 47%.", "These are the 8 modes with the largest shares of the heat on this mesh of 105 wavevectors, each with its number of equivalent wavevectors, its frequency, speed and lifetime, and their joint share: branch 2 at q = (1/3, 1/5, 1/7), ×8, 41 cm⁻¹, 3.5 km/s, 0.96 ps, 5.3%; branch 1 at q = (1/3, 1/5, 1/7), ×8, 33 cm⁻¹, 2.2 km/s, 1.4 ps, 3.1%; branch 2 at q = (0, 0, 1/7), ×2, 22 cm⁻¹, 2.9 km/s, 3.1 ps, 3.0%; branch 2 at q = (0, 1/5, 1/7), ×4, 30 cm⁻¹, 2.5 km/s, 1.9 ps, 2.8%; branch 1 at q = (0, 1/5, 1/7), ×4, 26 cm⁻¹, 2.6 km/s, 1.7 ps, 2.7%; branch 2 at q = (1/3, 1/5, 2/7), ×8, 45 cm⁻¹, 2.8 km/s, 0.85 ps, 2.4%; branch 2 at q = (0, 1/5, 0), ×2, 16 cm⁻¹, 1.9 km/s, 4.4 ps, 2.1%; branch 1 at q = (0, 0, 1/7), ×2, 13 cm⁻¹, 1.7 km/s, 5.9 ps, 1.9%. The modes nearest Γ also stand for the longer waves that the mesh misses, so their shares, and those of the lowest frequencies, depend on the mesh. The four-phonon rates are sampled at random, so the lifetime and share of a mode that is scattered mostly that way can be far off.", "It would be 23% higher without four-phonon scattering, the same with one isotope of each element, and the same by relaxation times, which treat every collision as resisting the flow. Tunnelling between modes gives 76% of it, or 0.58 W/(m K), which is left out of the shares of the heat above. Our own correction for the longest sound waves, which phono3py's mesh samples poorly, gives 3% of the conductivity. In grains of 100 nm, whose walls scatter every phonon, it is 0.76 W/(m K), or 100% as much. That includes 0.58 W/(m K) of tunnelling, which was calculated again with the walls' scattering added to the modes' widths. Of the heat in those grains, tunnelling aside, half is carried below 55 cm⁻¹ and nine tenths below 383, and the lowest three branches carry 43%. With tunnelling, the conductivity within such a grain is 0.83 W/(m K) along a, 0.77 along b and 0.67 along c. Tunnelling isn't calculated again for the mean values without four-phonon scattering and with one isotope of each element, but is held at 0.58 W/(m K).", "By the fitted force constants, the lowest optical mode at Γ is 34 cm⁻¹, with 74% of its kinetic energy on F (51% on F2 and 19% on F1) and 13% on Pd; and the lowest mode of the waves that double the cell, at q = (1/2, 0, 0), is 19 cm⁻¹, moving the atoms mostly along b, with 40% of its kinetic energy on F (21% on F2), 32% on Pd and 22% on Zr. Under 40 cm⁻¹ the fit can be off by tens of cm⁻¹, and can hide a weak instability. A mode can be low because its atoms are heavy, so these shares needn't show which atom is held most loosely.", "At 600 K its phonons are strongly damped. Heat then also shifts their frequencies, which is left out, and can change the value by a third or more.", "A separate calculation of its harmonic spectrum, by frozen waves, found no imaginary mode at its own wavevectors.", "The remaining notes are on the crystal's structure and ground state.", "Without a U, the gap in r²SCAN of a compound with moments on an open d shell can be several times too narrow."]}, "run_times": {"this_property": ["Drawing of randomly displaced supercells: 6 s on 4 vCPUs (Intel Xeon).", "r²SCAN single point, 22 runs (spin-polarised): from 63 s (240 atoms, 2 k-points) to 6.1 min (400 atoms, 2 k-points) on 16 vCPUs, summing to 63 min.", "PBEsol+U single point, 2 runs (80 atoms, spin-polarised): 26 s (8 k-points) and 49 s (36 k-points) on 16 vCPUs (Intel Xeon).", "PBEsol+U relaxation (80 atoms, 8 k-points, spin-polarised, 7 steps): 58 s on 16 vCPUs (Intel Xeon).", "PBEsol+U single point with band energies, 3 runs (80 atoms, 36 k-points, spin-polarised): from 36 s (bands at 10 k-points) to 1.7 min (bands at 33 k-points) on 16 vCPUs, summing to 3.3 min.", "PBEsol+U DFPT permittivity and Born charges with their ground state (80 atoms, 16 k-points, further k-points of its own for the field's response, spin-polarised): 6.7 min on 16 vCPUs (Intel Xeon).", "phono3py and FourPhonon, phonon Boltzmann transport with three-phonon scattering and randomly sampled four-phonon processes, after a fit of force constants to given forces (40 atoms, 105 three-phonon q-points): 7.9 min on 16 vCPUs (AMD EPYC).", "Together these used 22 vCPU-hours."]}}